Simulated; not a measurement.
{"formula": "Ta6Zn7", "space_group": "R-3m", "property": "electric field gradients and quadrupole couplings", "method": {"name": "r²SCAN", "program": "dft", "known_error": "In our tests on 74 crystals, 83 quadrupole couplings of various elements lay typically 10% from the measured ones, and within 25% four times in five, though small ones can be far off."}, "notes": ["The gradients are for atoms at rest. Vzz is the tensor's principal value of largest size. A coupling is the size of eQVzz/h, for the isotope's tabulated quadrupole moment Q (Stone, IAEA, INDC(NDS)-0833, 2021). A site's number counts its element's sites in the structure's order.", "Spin–orbit coupling is left out, which can move the gradients at and beside Ta. In our tests it moved some heavy elements' by next to nothing, and Bi's in Bi₂Se₃ by over half."], "caution": "Some of these results are doubtful; see the notes after them.", "values": {"sites": {"Ta1": {"Vzz_1e21_V_per_m2": 19.7, "asymmetry": 0.0, "isotope": "181Ta", "quadrupole_coupling_size_MHz": 1513, "highest_NQR_line_MHz": 324}, "Ta2": {"Vzz_1e21_V_per_m2": -0.56, "asymmetry": 0.0, "isotope": "181Ta", "quadrupole_coupling_size_MHz": 42.8, "highest_NQR_line_MHz": 9.18}, "Ta3": {"Vzz_1e21_V_per_m2": 14.3, "asymmetry": 0.0, "isotope": "181Ta", "quadrupole_coupling_size_MHz": 1095, "highest_NQR_line_MHz": 235}, "Zn1": {"Vzz_1e21_V_per_m2": 4.46, "asymmetry": 0.0, "Vzz_axis": "along c", "isotope": "67Zn", "quadrupole_coupling_size_MHz": 13.2, "highest_NQR_line_MHz": 3.95}, "Zn2": {"Vzz_1e21_V_per_m2": 3.74, "asymmetry": 0.21, "Vzz_axis": "at 33° to its shortest bond (to Zn)", "isotope": "67Zn", "quadrupole_coupling_size_MHz": 11.0, "highest_NQR_line_MHz": 3.28}}}, "structure": {"cell": {"a": 5.016, "c": 27.309}, "sites": [["Ta", "6c", 0, 0, 0.1648], ["Ta", "6c", 0, 0, 0.3506], ["Ta", "6c", 0, 0, 0.4544], ["Zn", "3a", 0, 0, 0], ["Zn", "18h", 0.1641, 0.8359, 0.7419]], "relaxed_in": "r²SCAN", "starting_structure": "a calculated one from the Materials Project"}, "ground_state": {"method": "r²SCAN", "program": "dft", "energy_above_hull_meV_per_atom": 0, "magnetic_order": "none"}, "notes_on_the_results": {"notes": ["At Ta1, Ta2 and Ta3, a coarser mesh of k-points may change the gradient by up to a quarter, or by 0.04 × 10²¹ V/m² where it is small."]}, "run_times": {"this_property": ["r²SCAN single point with electric field gradients (13 atoms, 1,323 k-points): 11 s on 16 vCPUs (AMD EPYC).", "r²SCAN single point with electric field gradients (13 atoms, 500 k-points): 20 s on 4 vCPUs (AMD EPYC).", "Together these used 4.3 vCPU-minutes."]}}